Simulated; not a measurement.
{"formula": "BaTiPt", "space_group": "P4/nmm", "property": "electric field gradients and quadrupole couplings", "method": {"name": "r²SCAN", "program": "dft", "known_error": "These runs use's own PAW data, which differ from the ground state's."}, "notes": ["The gradients are for atoms at rest. Vzz is the tensor's principal value of largest size. A coupling is the size of eQVzz/h, for the isotope's tabulated quadrupole moment Q (Stone, IAEA, INDC(NDS)-0833, 2021).", "Spin–orbit coupling is left out, which can move the gradients at and beside Pt. In our tests it moved some heavy elements' by next to nothing, and Bi's in Bi₂Se₃ by over half.", "We haven't compared a gradient at Pt with measurement, so the known error doesn't cover it."], "caution": "Some of these results are doubtful; see the notes after them.", "values": {"sites": {"Ba": {"Vzz_1e21_V_per_m2": -2.53, "asymmetry": 0.0, "isotope": "137Ba", "quadrupole_coupling_size_MHz": 14.4, "highest_NQR_line_MHz": 7.22}, "Ti": {"Vzz_1e21_V_per_m2": 3.13, "asymmetry": 0.0, "isotope": "49Ti", "quadrupole_coupling_size_MHz": 18.7, "highest_NQR_line_MHz": 4.0}, "Pt": {"Vzz_1e21_V_per_m2": -14.1, "asymmetry": 0.0, "Vzz_axis": "along c"}}}, "structure": {"origin_choice": 2, "cell": {"a": 4.555, "c": 7.665}, "sites": [["Ba", "2c", 0.25, 0.25, 0.3531], ["Ti", "2a", 0.75, 0.25, 0], ["Pt", "2c", 0.25, 0.25, 0.8437]], "relaxed_in": "r²SCAN", "starting_structure": "a guess, made by putting other elements into a known structure and scaling its cell"}, "ground_state": {"method": "r²SCAN", "program": "dft", "energy_above_hull_meV_per_atom": 113, "magnetic_order": "none", "kind_of_order_is_decided_in_this_method": false}, "notes_on_the_results": {"notes": ["By Löwdin's projections in the DFT code, Pt's d orbitals hold 8.93 electrons, and dxy + dx²−y² − (dxz + dyz)/2 − dz² is −0.09, with z along the axis of Vzz. These counts move charge from anions to cations, so they compare only between sites with like neighbours, and to about 0.03 electron. A positive imbalance makes Vzz more positive, but uneven p orbitals, which aren't counted, often outweigh it.", "The gradient at Pt is what is left of large parts that cancel.", "At Ba and Ti, a coarser mesh of k-points may change the gradient by up to a quarter, or by 0.04 × 10²¹ V/m² where it is small."]}, "run_times": {"this_property": ["r²SCAN single point with electric field gradients (6 atoms, 2,592 k-points): 50 s on 4 vCPUs (Intel Xeon).", "r²SCAN single point with electric field gradients on a coarser k-mesh as a check (6 atoms, 1,210 k-points): 40 s on 4 vCPUs (Intel Xeon).", "r²SCAN single point (6 atoms, 576 k-points): 22 s on 4 vCPUs (AMD EPYC).", "Together these used 7.5 vCPU-minutes."]}}